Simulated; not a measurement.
{"material": "amorphous Ge₁₄As₈Se₇₈", "nominal_atomic_percent": {"As": 8.0, "Ge": 14.0, "Se": 78.0}, "how_its_cells_were_made": "A learned potential (a NEP) cooled 6 melts of about 100 atoms (starting temperature 1200 K) at 0.7 K/ps, under 0.3 GPa, and another, PET-MAD, annealed them. VASP, in r²SCAN+rVV10 without spin, then relaxed each glass's atoms and volume at 0 K. The melts were cooled under a load, which was chosen to bring six trial glasses near their measured densities. So fast a quench leaves more disorder than a real glass has, and the composition may really crystallise or unmix.", "cell": "Number 4 of 6. One cell's values scatter about the glass's.", "atoms_in_the_cell": {"As": 8, "Ge": 14, "Se": 78}, "structure": {"method": "A learned potential's quench, last relaxed in r²SCAN+rVV10 by our DFT code.", "cubic_cell_side_angstrom": 14.429, "positions_angstrom": {"As": [[3.04, 9.61, 6.28], [8.61, 7.36, 0.52], [7.92, 6.39, 6.55], [0.07, 12.48, 2.8], [3.56, 12.92, 12.36], [2.04, 3.94, 12.95], [9.35, 4.52, 10.32], [1.68, 10.88, 0.12]], "Ge": [[0.22, 7.96, 7.37], [12.37, 9.55, 2.15], [12.31, 12.84, 0.38], [0.5, 1.21, 8.64], [6.58, 11.85, 10.32], [11.65, 9.12, 8.63], [1.59, 7.2, 14.15], [5.57, 5.23, 9.93], [3.38, 3.39, 8.92], [9.18, 1.64, 1.68], [8.37, 4.5, 13.73], [5.32, 9.58, 3.57], [7.41, 14.31, 4.38], [12.34, 14.05, 8.33]], "Se": [[13.96, 10.35, 3.72], [14.31, 6.8, 5.34], [10.28, 5.94, 13.86], [13.21, 1.44, 7.03], [10.3, 11.38, 10.99], [6.29, 1.13, 6.13], [9.91, 5.13, 7.06], [7.21, 11.19, 8.12], [0.84, 7.66, 1.94], [4.22, 1.55, 5.0], [5.95, 14.32, 2.45], [11.47, 4.21, 2.2], [5.69, 14.28, 12.25], [12.14, 9.96, 6.46], [1.46, 2.72, 4.54], [5.39, 5.8, 3.88], [12.46, 10.49, 14.4], [3.27, 5.51, 14.35], [7.9, 12.1, 4.9], [2.49, 7.96, 8.04], [5.38, 9.1, 5.9], [3.26, 12.73, 3.87], [4.88, 4.73, 7.67], [8.97, 3.34, 8.25], [4.75, 3.21, 10.9], [5.43, 7.54, 2.29], [14.41, 13.45, 9.39], [4.17, 6.91, 10.89], [6.79, 6.29, 13.81], [12.21, 3.12, 4.16], [0.2, 2.86, 10.35], [14.31, 6.35, 12.73], [14.26, 4.3, 13.88], [12.24, 13.41, 2.68], [10.84, 12.8, 6.92], [2.64, 9.12, 13.2], [2.05, 4.71, 3.38], [10.55, 13.96, 13.68], [9.31, 7.77, 3.42], [12.95, 7.27, 1.79], [2.7, 1.92, 14.11], [5.19, 8.66, 9.68], [3.35, 11.34, 8.01], [1.17, 13.04, 4.9], [6.38, 10.08, 0.23], [5.27, 13.77, 9.68], [9.54, 0.35, 7.1], [8.57, 9.61, 13.99], [11.11, 0.34, 10.26], [2.8, 1.27, 8.0], [8.66, 13.95, 0.69], [2.2, 6.19, 5.15], [12.4, 10.5, 10.44], [14.06, 1.93, 3.34], [5.45, 10.14, 11.54], [10.12, 9.87, 2.8], [7.69, 6.24, 10.14], [1.32, 4.56, 9.17], [14.34, 10.31, 7.21], [8.37, 2.97, 11.93], [9.32, 1.33, 4.03], [3.14, 10.45, 3.07], [9.03, 9.42, 11.19], [7.61, 3.4, 1.25], [5.31, 12.49, 7.36], [14.18, 13.81, 13.63], [7.65, 12.93, 12.19], [6.98, 11.06, 2.67], [11.25, 2.35, 0.75], [9.19, 8.31, 5.84], [7.62, 5.26, 4.42], [5.1, 2.06, 2.89], [13.03, 7.17, 8.92], [0.65, 11.91, 12.59], [8.92, 0.13, 9.37], [2.64, 0.75, 12.03], [3.57, 12.43, 0.25], [9.32, 8.87, 8.72]]}}, "density": {"method": "The volume that VASP's r²SCAN+rVV10 gave after the learned potential's quench.", "known_error": "It was about 4% under the measured density in 32 chalcogenide glasses and films.", "g_per_cm3": 4.3}, "thermal_conductivity": {"method": "Calculated by the harmonic theory of Allen and Feldman, in r²SCAN+rVV10 without spin, by our plane-wave PAW DFT code. That relaxed the cell's atoms again at its volume, to 0.003 eV/Å, and found its force constants by perturbation theory, at 300 eV and Γ. They were interpolated to 4×4×4 wavevectors. The long-ranged forces of the Born charges are left out in this cell, and the levels there are smeared by 0.05 eV. A mode's diffusivity sums its couplings to the others by the heat flux, and we gave that sum's delta function a Gaussian's standard deviation of 0.38 meV, which is four spacings of the lower half of the modes. The modes have Bose–Einstein statistics, and the structure is frozen at every temperature. Anharmonicity, the long free paths of sound waves, any electrons' heat and a film's interfaces are left out.", "known_error": "It usually reads low, and it failed its check on changes. For about 35 chalcogenide glasses and films at room temperature, it gave a median of about 0.75 of the measured value, and 0.6 to 1.15 for eight in ten. Most bulk selenides read about 0.7, as did Ge₂Sb₂Te₅, the best-measured film, while one laboratory's films and two Te-rich glasses mostly read high. It followed the changes among bulk Ge–Ga–Se glasses, but among like tellurides it did worse than assuming none. Other temperatures are unchecked, and many such glasses soften or crystallise below 600 K.", "at_300_k_w_per_m_k": 0.148, "along_x_y_and_z_at_300_k_w_per_m_k": [0.151, 0.149, 0.145], "by_temperature_w_per_m_k": {"100 K": 0.135, "150 K": 0.143, "200 K": 0.146, "250 K": 0.148, "300 K": 0.148, "400 K": 0.149, "500 K": 0.15, "600 K": 0.15}, "notes_on_the_results": {"cautions": ["Its response to a field was very uneven, or off by over 10% by the program's estimate, so it was run again without the field."]}}, "run_times": ["r²SCAN+rVV10 relaxation, perturbation theory with a field and Allen–Feldman sums in our DFT code (100 atoms): 743 s on 16 vCPUs (AMD EPYC).", "r²SCAN+rVV10 relaxation, perturbation theory and Allen–Feldman sums in our DFT code (100 atoms): 972 s on 16 vCPUs (AMD EPYC)."]}